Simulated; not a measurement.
{"film": "amorphous InGaZnO₄ (cooled at 3 K/ps)", "defect": "an oxygen vacancy", "method": "Plane-wave PAW DFT in VASP 6.6.1, with the potentials In_d, Ga_d_GW, Zn, O and H, at 450 eV, in a periodic amorphous cell of about 72 metal atoms, made self-consistent at the one k-point (¼, ¼, ¼). Each run begins with a rough one in PBEsol, which in a charged cell gives a BRMIX warning, as it starts from neutral atoms. Every run is a single point at a structure that r²SCAN relaxed in our DFT code, in a cell that a learned potential had quenched. A defect's structure is a minimum from a search about one site. It needn't be the lowest there, nor its charge the stable one. The cell has one defect for about 100 O, and a uniform background cancels any charge. Its O are matched to the perfect film's by the least movement, which also names any vacant site, and a distance from the defect is from the nearest of that site and its H. The O K edge is the absorption of X-rays by one O's 1s electron, in the dipole approximation, as the mean of three polarisations. The cell is made self-consistent, without spin, with a whole 1s electron or half of one taken from that O and from the cell, in the meta-GGA r²SCAN or LAK. With that density held, the empty levels are found at four special k-points. A line's energy is its level, plus the cost in total energy of the whole hole in the same functional, plus one constant for each method, which puts crystalline ZnO's highest peak at 537.6 eV, the median of seven published spectra, which span 1.1 eV. Lines are Gaussians, 1 eV wide at half height, and there are no vibrations or excitations of a second electron. Everything is for 528 to 548 eV. The edge is where the cross-section first reaches 0.25 Mb, the mean energy is weighted by it, and a peak is a maximum that stands out by 3% of the highest. An initial-state shift is the depth of r²SCAN's 1s level with no hole, less the mean in the perfect cell. For that, the levels of the half of the atoms that lie furthest from the defect are aligned with the perfect cell's. The O is the hydroxyl's, or at a vacancy the one within 4 Å whose level the vacancy changes most, up or down. It's compared with the O at the same site of the perfect film. A film's spectrum would be the mean over all its O. In, Ga and Zn count as bonded to O within 2.65, 2.35 and 2.5 Å, and to H within 2.45, 2.2 and 2.25, and H to O within 1.3.", "film's_making": "The film is modelled by 8 cubic, periodic and stoichiometric cells of 168 atoms, with no surface and no hydrogen of their own. A learned potential cooled each from a melt, at 3 K/ps from 1,900 to 700 K, at no pressure. r²SCAN relaxed the cells to zero pressure, though a cube keeps a shear stress of about 1 GPa, and aged them: it put a vacancy (neutral, and +2) or a proton at each O, or a hydride beside each metal atom, relaxed, undid that and relaxed again, and kept any form that was over 0.04 eV lower with no O–O or metal–metal bond. A wider search can still find lower ones. A sputtered or ALD film isn't made so, and its structure may differ.", "known_errors": "At three sites in r²SCAN with a whole hole, a 3×3×3 mesh in place of the four k-points changed the cross-section by 1% on average, and moved the edge and peaks by at most 0.1 eV, though a faint peak can come or go. No larger cell was tried, and no second code has repeated a spectrum.", "lab_check": "Six measured peaks of crystalline β-Ga₂O₃, In₂O₃ and Mg(OH)₂ were compared with our nearest ones. On the scale that we had fixed beforehand, from the highest peaks of ZnO and MgO, r²SCAN's with a whole hole were 1.0 eV off on average, or 30% of the peaks' spacing, which misses our bar of 15%. That matched different peaks of MgO, so after seeing the spectra we set the scale here on ZnO alone. On it the miss is 0.5 eV (15%) with a whole hole in either functional, which is no fresh test. Half a hole does as well on the oxides, but gives no separate first peak in the hydroxide. The heights weren't checked, and we found no measured spectrum of a film like these or of a defect.", "series": "O K edges: oxygen vacancies in amorphous InGaZnO₄ (cooled at 3 K/ps)", "cell": {"name": "cell 6, site 148", "atoms_with_no_defect": "In24 Ga24 Zn24 O96", "side_Å": 12.9, "film's_density_g/cm³": 5.88}, "charge": "0", "metals_about_the_vacant_site_in_the_perfect_film": "InGaZn", "atoms_within_4_Å_of_the_defect_or_described_below,_by_their_numbers_in_this_cell,_xyz_in_Å": "the vacant site: 0.00 0.00 0.00; Ga 47: -0.80 -0.04 -1.37; Zn 56: -0.71 0.89 1.17; In 13: 1.13 -1.48 0.52; O 115: -0.68 -2.71 0.53; O 155: -1.09 1.60 -2.19; O 113: 0.22 -0.67 -2.85; O 147: -0.55 2.82 0.58; O 103: -2.46 -0.93 -1.63; O 127: -0.01 1.00 2.98; O 112: 1.91 -2.19 -1.36; O 140: 3.00 -0.33 1.17; O 153: 2.24 2.40 -0.28; O 108: 0.47 -1.85 2.74; O 117: -2.51 0.86 2.05; Ga 25: -0.79 3.12 -1.27; Ga 34: 3.48 1.06 -0.04; Ga 38: -1.22 -2.70 2.28", "O": "atom 113", "is": "the most changed O within 4 Å", "neighbours_(and_how_many_O_each_metal_has)": "Ga at 1.85 Å (4 O), Ga at 1.90 Å (3 O), In at 2.16 Å (5 O)", "from_the_defect_Å": 2.93, "in_the_perfect_film": "Ga at 1.84 Å (4 O), Ga at 1.86 Å (4 O), In at 2.16 Å (5 O)", "moved_from_there_Å": 0.13, "initial-state_shift_in_r²SCAN_eV": 0.32, "of_which_the_change_from_the_perfect_film_eV": -0.18, "absorption_in_the_perfect_film": {"cross-section_in_Mb_at_every_0.5_eV_from_528_eV": {"r²SCAN, whole hole": "0.00 0.00 0.00 0.00 0.00 0.00 0.00 0.02 0.08 0.24 0.54 0.97 1.14 1.02 0.99 0.97 0.85 0.71 0.61 0.56 0.64 0.74 0.78 0.77 0.64 0.53 0.50 0.44 0.40 0.40 0.43 0.45 0.42 0.37 0.33 0.32 0.32 0.35 0.37 0.39 0.42", "r²SCAN, half a hole": "0.00 0.00 0.00 0.00 0.00 0.00 0.01 0.05 0.12 0.23 0.45 0.73 0.91 0.97 1.02 1.10 1.06 0.86 0.68 0.66 0.78 0.89 1.01 1.00 0.84 0.74 0.65 0.57 0.52 0.52 0.54 0.54 0.49 0.43 0.39 0.36 0.37 0.40 0.42 0.45 0.48", "LAK, whole hole": "0.00 0.00 0.00 0.00 0.00 0.00 0.00 0.02 0.10 0.28 0.58 0.96 1.09 1.00 0.96 0.93 0.84 0.70 0.57 0.52 0.60 0.69 0.73 0.74 0.63 0.53 0.50 0.44 0.39 0.40 0.43 0.44 0.41 0.35 0.32 0.31 0.32 0.36 0.37 0.38 0.41"}, "peaks_in_eV_(and_Mb)": {"r²SCAN, whole hole": "533.9 (1.14), 539.2 (0.79), 543.4 (0.46)", "r²SCAN, half a hole": "535.6 (1.11), 539.2 (1.03)", "LAK, whole hole": "533.9 (1.09), 539.3 (0.75), 543.3 (0.44)"}, "edge_eV": {"r²SCAN, whole hole": 532.52, "r²SCAN, half a hole": 532.55, "LAK, whole hole": 532.44}, "mean_energy_eV": {"r²SCAN, whole hole": 538.76, "r²SCAN, half a hole": 539.12, "LAK, whole hole": 538.75}}, "absorption_with_the_defect": {"cross-section_in_Mb_at_every_0.5_eV_from_528_eV": {"r²SCAN, whole hole": "0.00 0.00 0.00 0.00 0.00 0.00 0.03 0.09 0.23 0.47 0.85 1.17 1.13 0.90 0.66 0.55 0.56 0.52 0.43 0.45 0.64 0.82 0.87 0.79 0.67 0.56 0.48 0.45 0.46 0.51 0.53 0.52 0.48 0.42 0.39 0.39 0.41 0.39 0.37 0.39 0.40", "r²SCAN, half a hole": "0.00 0.00 0.00 0.00 0.00 0.02 0.07 0.14 0.26 0.49 0.78 0.95 1.07 1.08 0.86 0.75 0.67 0.53 0.45 0.54 0.74 0.92 0.99 0.95 0.84 0.70 0.60 0.56 0.58 0.62 0.67 0.66 0.56 0.49 0.46 0.47 0.47 0.44 0.45 0.45 0.46", "LAK, whole hole": "0.00 0.00 0.00 0.00 0.00 0.01 0.03 0.10 0.25 0.50 0.87 1.15 1.10 0.85 0.62 0.53 0.53 0.48 0.40 0.43 0.61 0.79 0.84 0.76 0.65 0.54 0.47 0.45 0.46 0.51 0.52 0.50 0.46 0.41 0.39 0.39 0.41 0.39 0.36 0.38 0.39"}, "peaks_in_eV_(and_Mb)": {"r²SCAN, whole hole": "533.6 (1.20), 538.9 (0.87), 543.0 (0.53)", "r²SCAN, half a hole": "534.3 (1.12), 539.0 (0.99), 543.2 (0.68)", "LAK, whole hole": "533.6 (1.17), 538.9 (0.84), 542.9 (0.52)"}, "edge_eV": {"r²SCAN, whole hole": 532.06, "r²SCAN, half a hole": 531.96, "LAK, whole hole": 531.99}, "mean_energy_eV": {"r²SCAN, whole hole": 538.91, "r²SCAN, half a hole": 539.12, "LAK, whole hole": 538.9}}, "change_from_the_perfect_film_eV": {"edge": {"r²SCAN, whole hole": -0.47, "r²SCAN, half a hole": -0.59, "LAK, whole hole": -0.45}, "mean energy": {"r²SCAN, whole hole": 0.15, "r²SCAN, half a hole": 0.01, "LAK, whole hole": 0.14}}, "run_times": ["r²SCAN ground state, with core levels and field gradients, in VASP, 2 runs (167 to 168 atoms): 468 to 799 s each on 16 vCPUs (AMD EPYC).", "r²SCAN single point with a core hole, and its absorption at that density, in VASP, 2 runs (167 to 168 atoms): 2,234 to 2,361 s each on 16 vCPUs (Intel Xeon).", "r²SCAN single point with half a core hole, and its absorption at that density, in VASP, 2 runs (167 to 168 atoms): 1,487 to 1,507 s each on 16 vCPUs (AMD EPYC).", "LAK single point with a core hole, and its absorption at that density, in VASP, 2 runs (167 to 168 atoms): 1,925 to 3,154 s each on 16 vCPUs (AMD EPYC).", "LAK ground state, with core levels and field gradients, in VASP, 2 runs (167 to 168 atoms): 846 to 1,612 s each on 16 vCPUs (AMD EPYC, Intel Xeon)."]}